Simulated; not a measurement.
{"material": "amorphous SiO₂/largely crystalline HfO₂ with an oxide layer of 50% La and 50% Sm", "family": "dipole layers between amorphous silica and largely crystalline hafnia", "design": {"dopant": "La", "codopant": "Sm", "share": 50}, "added_cations_1e14_per_cm2": {"La": 3.63, "Sm": 3.63}, "method": "Learned potentials made this structure. NEP89 quenched the two films, and PET-MAD relaxed them, and then, with every mass set to 25 u, melted the middle of the stack at 5000 K, held it at 3200 K for 4.5 ps, cooled it to 1400 K in 9 ps and then to 100 K, and relaxed it. r²SCAN in our DFT code at 500 eV (PAW, Γ point, dipole correction) then relaxed it for up to 12 steps, towards 0.12 eV/Å. Atoms tagged 0 stayed where the potentials put them, and those tagged 2 moved as one body. The undoped stacks' and crystalline oxides' values were calculated beforehand in our DFT code, with the same PAW files. A threshold shift is the vacuum step of a blank, which is the same stack with a layer of HfO₂, less this stack's. The learned potential is poor for open 4f shells, so it melted Y in place of Sm, and only the DFT relaxation tells the two apart. There Sm is trivalent, with its 4f electrons held in the core, so their levels are left out of the gap.", "check_against_measurements": "This method missed its check: for six elements, differences between mean shifts were 0.32 V off, where 0.25 was allowed and predicting no change gives 0.44. That supports a large change's direction, and not its size. The other quantities are unchecked. No measured shift was compared for Sm.", "limits": "There is no silicon channel, gate metal or fixed charge, and the layer was put at the interface by hand. The potentials have no explicit long-range electrostatics. PET-MAD's energies favour large dipoles more than r²SCAN's do, so it probably exaggerates differences between layers. The slab's free faces can set its gap. The melt's height is fixed by an assumed volume for each oxide, which the added thickness mostly repeats.", "note": "This is one small glass. Its step scatters from glass to glass by 0.6 to 1.2 V, depending on the layer, so only the mean of many is a prediction. A state's shares are as our DFT code divides it among the atoms, and another division would give other shares.", "caution": "Some of these results are doubtful; see the notes after them.", "zero_of_the_shifts": "The blank only adds HfO₂ to HfO₂, which should shift nothing, yet its vacuum step lies 0.26 ± 0.05 V from that of the stack with no layer, for an unknown cause. So the zero of these shifts is unsure by about that much, and those from the blank were mostly more negative than the measured ones.", "threshold_shift_of_all_cells_V": {"mean": -0.546, "standard_error": 0.072, "cells": 128, "mean_from_the_stack_with_no_layer": -0.282}, "r2SCAN": {"vacuum_step_hafnia_less_silica_eV": -0.647, "slab_gap_eV": 3.907, "highest_filled_state_shares": {"O": 0.93, "Si": 0.01, "Hf": 0.01, "La": 0.04, "Sm": 0.01}, "lowest_empty_state_shares": {"O": 0.44, "Si": 0.0, "Hf": 0.54, "La": 0.01, "Sm": 0.0}, "threshold_shift_V": -0.946, "largest_force_left_eV_per_angstrom": 0.645, "dopants": {"La": {"effective_coordination_number": 5.55, "oxygen_bond_angstrom": 2.455, "share_of_its_oxygens_on_Si": 0.25, "share_of_its_oxygens_on_Hf": 0.75}, "Sm": {"effective_coordination_number": 5.61, "oxygen_bond_angstrom": 2.319, "share_of_its_oxygens_on_Si": 0.45, "share_of_its_oxygens_on_Hf": 0.59}}, "Si_O_Si_bridges": 42, "oxygens_on_one_Si": 12, "O_O_bonds": 0}, "structure_from_the_learned_potentials": {"cell_angstrom": [10.5, 10.5, 30.0], "elements": "O O O Si O O Si O O Si Si Si O O Si Si O Si O Si O Si Si Si O O Si O Si O O O Si Si O O Si O O Si O O Si O O O O O O O O O O Si O Si Si O O Si O O O O O O O O Si O O O O O O O Hf Hf Hf Hf Hf Hf O Hf O Hf O O O O Hf O Hf O O O Hf O O Hf O O O O O O Hf Hf O O O O Hf Hf O O O O O O O O O O Hf O O O O O Hf Hf Hf Hf O Hf O Hf O O O O O Hf O La La O O La Sm Sm O O Sm O O O O La O O O Sm", "tags": "10010000100000111011110111110010001010000100001011110011000110000111010121122221211111121222112222112211111121212121211121222121221122221212122111111111111111111111", "positions_angstrom": [[3.755, 8.893, 17.806], [1.394, 6.51, 7.706], [8.62, 4.161, 5.449], [9.761, 5.765, 10.626], [8.257, 10.079, 8.988], [5.277, 7.773, 5.92], [3.845, 8.242, 6.488], [9.301, 0.424, 6.887], [5.153, 8.329, 10.45], [4.896, 7.31, 9.199], [1.675, 0.043, 9.074], [8.517, 4.153, 8.577], [9.757, 8.275, 7.62], [2.667, 0.768, 8.037], [8.658, 10.089, 10.577], [6.73, 1.824, 11.586], [5.574, 1.041, 12.472], [6.628, 7.547, 6.774], [4.431, 5.902, 9.913], [5.187, 1.157, 14.055], [3.866, 2.334, 10.01], [8.183, 7.709, 12.319], [4.367, 3.67, 6.491], [5.324, 7.941, 12.031], [10.187, 10.191, 11.08], [6.438, 4.87, 14.61], [6.077, 3.893, 13.408], [2.8, 4.583, 11.701], [2.022, 5.938, 6.324], [6.277, 7.185, 8.341], [8.142, 8.634, 11.01], [3.202, 4.806, 6.357], [3.911, 0.792, 7.027], [8.727, 9.536, 7.538], [6.397, 2.382, 10.072], [3.847, 7.892, 8.092], [1.018, 0.265, 11.887], [3.892, 2.138, 6.069], [4.679, 3.568, 8.081], [0.535, 7.675, 8.427], [0.061, 2.708, 6.618], [7.215, 2.995, 12.632], [7.195, 4.681, 6.119], [7.486, 8.92, 6.707], [1.434, 8.998, 8.67], [0.747, 5.16, 5.607], [9.257, 6.475, 12.057], [3.81, 9.864, 6.246], [10.438, 6.988, 9.775], [7.914, 0.778, 11.352], [6.686, 7.097, 12.343], [3.908, 0.427, 14.728], [7.202, 4.192, 7.657], [10.064, 4.243, 6.268], [5.344, 4.55, 12.122], [4.148, 5.389, 11.458], [5.148, 2.332, 9.009], [7.341, 6.294, 6.058], [0.371, 0.977, 8.873], [6.452, 1.223, 16.798], [2.119, 0.22, 10.606], [2.702, 7.331, 5.734], [9.688, 4.899, 7.72], [8.979, 2.593, 8.693], [5.714, 4.137, 5.641], [0.284, 4.589, 10.979], [4.963, 0.864, 17.418], [8.447, 5.055, 9.916], [9.943, 1.676, 7.742], [4.103, 6.812, 12.297], [5.21, 1.019, 8.023], [5.022, 8.975, 13.178], [9.998, 0.855, 24.551], [9.929, 9.947, 20.978], [1.051, 9.431, 18.381], [1.249, 3.248, 22.535], [3.001, 4.666, 23.017], [1.248, 2.003, 24.123], [8.254, 7.248, 24.126], [1.956, 7.631, 17.758], [6.5, 4.667, 23.016], [8.293, 0.744, 20.488], [1.042, 4.154, 18.644], [6.962, 3.869, 18.866], [8.72, 4.743, 18.239], [10.158, 5.853, 19.272], [4.819, 3.686, 18.945], [8.26, 8.497, 22.544], [10.205, 4.611, 20.873], [1.25, 5.776, 22.736], [10.001, 9.912, 23.029], [1.252, 8.497, 22.543], [1.187, 9.143, 20.373], [10.053, 2.547, 16.604], [10.004, 8.544, 24.506], [3.0, 8.546, 24.499], [8.25, 2.001, 24.121], [2.998, 3.298, 24.491], [3.428, 6.156, 18.243], [7.971, 9.386, 15.659], [9.999, 3.297, 24.497], [4.749, 0.527, 22.732], [2.078, 8.826, 15.885], [6.571, 8.171, 16.416], [5.369, 7.311, 19.579], [2.918, 4.719, 20.892], [4.499, 5.432, 19.862], [3.237, 10.474, 16.583], [4.752, 5.78, 22.728], [9.601, 1.22, 19.116], [6.497, 3.297, 24.487], [6.675, 2.804, 17.058], [2.998, 9.914, 23.025], [10.431, 0.813, 17.34], [3.005, 6.103, 24.544], [6.97, 2.144, 19.947], [8.252, 0.524, 22.737], [9.806, 10.315, 15.703], [6.116, 5.527, 17.646], [2.501, 1.868, 20.057], [2.999, 0.857, 24.547], [2.942, 9.855, 20.888], [1.248, 0.525, 22.738], [4.747, 3.254, 22.533], [6.499, 9.915, 23.025], [6.81, 9.908, 20.779], [6.501, 6.104, 24.544], [6.468, 5.078, 20.611], [8.256, 3.248, 22.535], [8.252, 5.777, 22.733], [0.568, 4.202, 16.646], [5.13, 7.411, 17.529], [4.748, 2.003, 24.117], [4.753, 7.25, 24.123], [10.0, 6.102, 24.549], [10.001, 4.663, 23.021], [8.866, 7.255, 19.601], [1.252, 7.249, 24.127], [1.487, 6.92, 13.828], [6.502, 8.546, 24.497], [2.18, 4.161, 15.533], [4.751, 8.502, 22.541], [6.497, 0.857, 24.545], [1.463, 3.436, 20.41], [1.359, 9.768, 13.079], [8.044, 5.877, 16.109], [4.39, 4.34, 16.334], [4.184, 6.698, 15.819], [1.297, 7.236, 19.722], [0.924, 4.829, 13.4], [3.375, 7.927, 14.22], [1.941, 2.928, 10.579], [7.634, 0.218, 17.25], [6.436, 0.775, 15.129], [7.193, 7.482, 20.739], [1.894, 1.216, 17.088], [9.146, 7.87, 16.036], [0.531, 6.293, 17.337], [8.524, 8.589, 13.638], [4.529, 1.141, 20.081], [1.01, 1.858, 12.192], [9.928, 4.932, 15.147], [5.032, 2.815, 14.211], [0.237, 8.579, 14.532]]}, "structure_after_r2SCAN": {"cell_angstrom": [10.5, 10.5, 30.0], "elements": "O O O Si O O Si O O Si Si Si O O Si Si O Si O Si O Si Si Si O O Si O Si O O O Si Si O O Si O O Si O O Si O O O O O O O O O O Si O Si Si O O Si O O O O O O O O Si O O O O O O O Hf Hf Hf Hf Hf Hf O Hf O Hf O O O O Hf O Hf O O O Hf O O Hf O O O O O O Hf Hf O O O O Hf Hf O O O O O O O O O O Hf O O O O O Hf Hf Hf Hf O Hf O Hf O O O O O Hf O La La O O La Sm Sm O O Sm O O O O La O O O Sm", "tags": "10010000100000111011110111110010001010000100001011110011000110000111010121122221211111121222112222112211111121212121211121222121221122221212122111111111111111111111", "positions_angstrom": [[3.863, 9.233, 17.598], [1.394, 6.51, 7.706], [8.62, 4.161, 5.449], [9.733, 5.748, 10.54], [8.257, 10.079, 8.988], [5.277, 7.773, 5.92], [3.845, 8.242, 6.488], [9.301, 0.424, 6.887], [5.22, 8.311, 10.424], [4.896, 7.31, 9.199], [1.675, 0.043, 9.074], [8.517, 4.153, 8.577], [9.757, 8.275, 7.62], [2.667, 0.768, 8.037], [8.607, 10.097, 10.59], [6.638, 1.82, 11.548], [5.418, 1.045, 12.323], [6.628, 7.547, 6.774], [4.346, 5.922, 9.835], [4.984, 1.177, 13.888], [3.892, 2.283, 10.014], [8.201, 7.621, 12.269], [4.367, 3.67, 6.491], [5.433, 7.872, 11.986], [10.135, 10.225, 11.065], [5.968, 4.91, 14.457], [5.77, 3.856, 13.283], [2.691, 4.672, 11.584], [2.022, 5.938, 6.324], [6.277, 7.185, 8.341], [8.131, 8.626, 11.028], [3.202, 4.806, 6.357], [3.911, 0.792, 7.027], [8.727, 9.536, 7.538], [6.428, 2.404, 10.024], [3.847, 7.892, 8.092], [0.967, 0.217, 11.912], [3.892, 2.138, 6.069], [4.679, 3.568, 8.081], [0.535, 7.675, 8.427], [0.061, 2.708, 6.618], [7.021, 2.979, 12.658], [7.195, 4.681, 6.119], [7.486, 8.92, 6.707], [1.434, 8.998, 8.67], [0.747, 5.16, 5.607], [9.296, 6.426, 11.985], [3.81, 9.864, 6.246], [10.435, 6.992, 9.759], [7.834, 0.762, 11.379], [6.74, 6.924, 12.25], [3.781, 0.323, 14.552], [7.202, 4.192, 7.657], [10.064, 4.243, 6.268], [5.221, 4.491, 11.912], [4.056, 5.446, 11.377], [5.148, 2.332, 9.009], [7.341, 6.294, 6.058], [0.371, 0.977, 8.873], [6.27, 1.508, 16.565], [2.086, 0.184, 10.618], [2.702, 7.331, 5.734], [9.688, 4.899, 7.72], [8.979, 2.593, 8.693], [5.714, 4.137, 5.641], [0.209, 4.526, 10.818], [4.738, 1.347, 17.135], [8.38, 5.098, 9.872], [9.943, 1.676, 7.742], [4.142, 6.842, 12.254], [5.21, 1.019, 8.023], [5.28, 9.021, 13.037], [10.097, 1.354, 24.171], [10.076, 10.492, 20.576], [1.418, 10.028, 18.009], [1.348, 3.748, 22.155], [3.1, 5.165, 22.636], [1.347, 2.502, 23.743], [8.353, 7.747, 23.746], [2.168, 7.91, 17.464], [6.599, 5.166, 22.636], [8.354, 1.115, 20.038], [1.066, 4.654, 18.249], [7.058, 4.249, 18.479], [8.826, 5.159, 17.753], [10.185, 6.4, 18.876], [4.919, 4.034, 18.707], [8.359, 8.996, 22.164], [10.257, 5.152, 20.478], [1.349, 6.275, 22.356], [10.1, 10.411, 22.649], [1.351, 8.997, 22.163], [1.326, 9.672, 19.97], [9.835, 2.968, 16.013], [10.103, 9.043, 24.126], [3.099, 9.045, 24.119], [8.349, 2.5, 23.741], [3.097, 3.798, 24.111], [3.489, 6.388, 18.07], [7.803, 9.634, 15.535], [10.098, 3.796, 24.116], [4.848, 1.027, 22.352], [1.977, 9.113, 15.74], [6.291, 8.366, 15.827], [5.392, 7.656, 19.248], [2.972, 5.163, 20.551], [4.636, 5.792, 19.644], [3.005, 10.765, 16.5], [4.85, 6.279, 22.348], [9.543, 1.575, 18.544], [6.596, 3.796, 24.107], [6.712, 3.041, 16.818], [3.097, 10.413, 22.645], [10.369, 1.28, 16.777], [3.104, 6.602, 24.164], [7.098, 2.607, 19.649], [8.351, 1.023, 22.357], [9.65, 10.457, 15.422], [6.117, 5.838, 17.322], [2.511, 2.376, 19.623], [3.098, 1.357, 24.167], [3.063, 10.377, 20.533], [1.346, 1.025, 22.358], [4.846, 3.753, 22.153], [6.598, 10.414, 22.644], [6.848, 10.384, 20.422], [6.6, 6.603, 24.164], [6.621, 5.463, 20.276], [8.354, 3.748, 22.155], [8.351, 6.276, 22.352], [0.229, 4.659, 16.391], [5.104, 7.706, 17.208], [4.847, 2.503, 23.737], [4.852, 7.749, 23.742], [10.099, 6.601, 24.168], [10.1, 5.162, 22.641], [8.928, 7.764, 19.267], [1.35, 7.748, 23.747], [1.556, 6.974, 13.59], [6.601, 9.045, 24.116], [1.916, 4.512, 15.367], [4.85, 9.001, 22.16], [6.596, 1.356, 24.165], [1.501, 3.943, 20.028], [1.295, 9.671, 13.056], [7.653, 6.197, 15.541], [4.045, 4.627, 16.247], [3.79, 7.079, 15.773], [1.322, 7.729, 19.356], [0.913, 4.961, 13.209], [3.228, 8.482, 13.887], [1.875, 2.858, 10.503], [7.31, 0.388, 17.114], [6.279, 0.985, 14.94], [7.22, 7.911, 20.439], [1.775, 1.759, 16.522], [8.751, 8.135, 16.256], [0.566, 6.847, 16.926], [8.474, 8.364, 13.664], [4.61, 1.701, 19.801], [0.989, 1.803, 12.219], [9.826, 5.696, 14.87], [4.682, 2.806, 14.015], [0.081, 8.196, 14.812]]}, "notes_on_the_results": {"known_limit": "Where our DFT code holds a lanthanide's 4f shell in the core, it uses pslibrary's PAW files with an added f projector. That projector was set by agreement with VASP, so a repeat in VASP isn't wholly independent. "}, "run_times": ["melt and quench of 2 cells with the learned potential PET-MAD, 64 runs (164 atoms): 2,513 to 6,662 s each on 4 vCPUs (AMD EPYC, Intel Xeon).", "r²SCAN relaxation in our DFT code, 128 runs (164 atoms): 166 to 1,082 s each on 16 vCPUs (AMD EPYC, Intel Xeon).", "HSE06 single point in our DFT code, 4 runs (164 atoms): 564 to 1,004 s each on 16 vCPUs (AMD EPYC, Intel Xeon)."]}